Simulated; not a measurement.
{"what": "Decomposition of Rh(CH2CHCHCH2)Cp in the gas", "formula": "RhC9H11", "abbreviations": {"Cp": "cyclopentadienyl, C5H5"}, "about": "The first step by which one uncharged molecule falls into two, in the gas, which competes with atomic layer deposition. Routes of several steps, chains of radicals, reactions between molecules and those on surfaces weren't searched, and any of them can be far faster. The molecule is a precursor, a co-reactant or a possible by-product of a cycle that deposits a conductor, and may never have been made. Formulas show which atoms are joined, and no multiple bonds.", "method": {"program": "The DFT code, in Gaussian basis sets, with all electrons and scalar relativity (X2C), but for the values that are marked as in plane waves.", "search": "The learned potential OrbMol-v2 searched each species' shapes, conformers and spins. It also ranked the breaking of every bond outside a ring, and the usual eliminations, in which an atom or group moves through a ring of up to six to another that then leaves. It sought the saddles of up to six with low products. DFT followed the loss of each ligand from a metal, and what the potential found likeliest of the rest. Retro-ene steps, those that break two bonds of a ring, and most within one alkyl group weren't searched.", "structures": "The lowest few forms of each low spin, and the saddles, were relaxed in PBE0-D3(BJ), which also gave the harmonic vibrations. That used x2c-TZVPPall on C and H, and the energies' basis on other atoms.", "energies": "Single points on those structures, each with a search for lower electronic states, in x2c-TZVPPall (quadruple zeta from K on) with added diffuse functions, and with no counterpoise correction. Open shells are unrestricted, and so is a singlet where that lowers it. Each species has the spin that is lowest in ωB97M-V, which is the main method, and a saddle has the molecule's. ωB97M(2) is a double hybrid, which can fail badly for a partly filled d shell.", "CCSD(T)": "On restricted Hartree–Fock orbitals, in x2c-TZVPPall, plus MP2's change on going to x2c-QZVPPall with added diffuse functions. Hf to Hg instead have cc-pwCVTZ-PP and cc-pwCVQZ-PP, with core potentials. The valence is correlated, with any shells just under it. It isn't extrapolated to a complete basis.", "plane_waves": "Four functionals that are used on metals' surfaces are shown for comparison, and enter no rate. They are PAW single points on the same structures and spins, with 10 Å or more between periodic images, and cutoffs centred on 510 or 570 eV. RPBE has no dispersion, and optB88-vdW is close kin to rev-vdW-DF2, so their agreement shows little.", "thermal_terms": "An ideal gas of rigid rotors with unscaled harmonic vibrations, in one conformer. The entropy of modes under about 100 cm⁻¹ is damped by Grimme's formula. All the methods share these terms, and the spin–orbit shift.", "charges_and_bond_orders": "Intrinsic charges come from the DFT code's own form of intrinsic atomic orbitals, and bond orders are Wiberg–Mayer indices in similar orbitals.", "rates": "A channel with a saddle has transition-state theory's rate, with no tunnelling. One without is a rough ceiling, as no path was calculated: the equilibrium constant, times the rate at which its products would rejoin at every collision of hard spheres 5 Å across. That ceiling and kT/h cap every channel. A barrier to rejoining, a change of spin or the need to line up can make the real rate lower by powers of ten. Each is then slowed to 100 Pa of N2 by Lindemann and Hinshelwood's formula, with strong collisions and harmonic states. They're forward rates alone, and an error of 10 kJ/mol changes one 8-fold at 300 °C. The shared entropies' error can be tenfold too, and isn't in the spread."}, "check_against_measurements": "On 25 measured binding enthalpies of neutral ligands (mostly CO on transition metals, and amines and ethers on group 13), ωB97M-V is off by a mean of 13 kJ/mol (12%), and misses the marks that were set beforehand. On 30 measured transition metals' bond enthalpies (nearly all to F, Cl or methyl, and none of them to Zr or Hf), ωB97M-V is off by a mean of 18 kJ/mol (4.8%), and passes the marks that were set beforehand. On 36 measured main-group bond enthalpies (nearly all to H, halogens or alkyls, and none of them to Ga or In), ωB97M-V is off by a mean of 10 kJ/mol (3.1%), and passes the marks that were set beforehand. Those had too few cases like this molecule's fastest channel to check it. Against 5 measured rates of silanes' and aluminium alkyls' eliminations at high pressure, the rates were off by a mean factor of 18.1 in ωB97M-V, 19.8 in PBE0-D3(BJ) and 86.0 in r²SCAN-D4. As free-energy barriers, in ωB97M-V, 8 differences between them of over 0.2 eV (0.68 on average) were 29% off, and 100% had the right sign. So ωB97M-V missed our pass mark (tenfold, with differences under 50% off and 85% right in sign). No transition metal's rate was checked, nor the slowing at low pressure.", "searched": {"starts_of_the_molecule": 42, "channels_ranked_by_the_learned_potential": 8, "saddles_sought": 0, "saddles_that_it_found": 0}, "doubts": ["Some of these results are doubtful; see the notes after them."], "channels": [{"reaction": "Rh(CH2CHCHCH2)Cp → RhCp + CH2CHCHCH2", "how": "a ligand leaves the metal", "products_less_the_molecule": {"enthalpy_at_298_K_kJ_per_mol": {"ωB97M-V": 305.1, "PBE0-D3(BJ)": 325.1, "r²SCAN-D4": 346.4, "ωB97M(2)": 366.3, "CCSD(T)": 351.6}, "agreement": "They agree on its sign, and span 61 kJ/mol, or 20% of ωB97M-V's.", "the_same_in_plane_waves": {"rev-vdW-DF2": 348.2, "r²SCAN+rVV10": 354.4, "optB88-vdW": 332.8, "RPBE": 277.9}, "spin–orbit_shift_within_those_kJ_per_mol (self-consistent two-component PBE0's)": -0.9, "PBE0-D3(BJ)_entropy_at_298_K_and_1_bar_J_per_mol_K": 201}, "spin": "Reaching the products' lowest spins needs a change of spin, whose crossing wasn't calculated.", "ceiling_on_the_forward_rate_at_300_°C": {"log10_per_s_in_100_Pa_of_N2": {"ωB97M-V": -7.4, "PBE0-D3(BJ)": -9.2, "r²SCAN-D4": -11.2, "ωB97M(2)": -13.0, "CCSD(T)": -11.7}, "in_ωB97M-V": {"at_high_pressure": {"log10_per_s": -7.4, "Arrhenius_energy_kJ_per_mol": 304, "log10_of_the_prefactor_per_s": 20.2}, "log10_of_the_share_of_10_Pa_of_this_reactant_that_this_step_alone_would_split_at_equilibrium": -6.6}}}, {"reaction": "Rh(CH2CHCHCH2)Cp → Rh(CH2CHCHCH2) + Cp", "how": "a ligand leaves the metal", "products_less_the_molecule": {"enthalpy_at_298_K_kJ_per_mol": {"ωB97M-V": 422.1, "PBE0-D3(BJ)": 427.1, "r²SCAN-D4": 433.1, "ωB97M(2)": 477.8, "CCSD(T)": 461.6}, "agreement": "They agree on its sign, and span 56 kJ/mol, or 13% of ωB97M-V's.", "the_same_in_plane_waves": {"rev-vdW-DF2": 436.5, "r²SCAN+rVV10": 440.9, "optB88-vdW": 420.3, "RPBE": 365.0}, "spin–orbit_shift_within_those_kJ_per_mol (self-consistent two-component PBE0's)": -0.5, "PBE0-D3(BJ)_entropy_at_298_K_and_1_bar_J_per_mol_K": 220}, "ceiling_on_the_forward_rate_at_300_°C": {"log10_per_s_in_100_Pa_of_N2": {"ωB97M-V": -17.2, "PBE0-D3(BJ)": -17.7, "r²SCAN-D4": -18.2, "ωB97M(2)": -22.3, "CCSD(T)": -20.8}, "in_ωB97M-V": {"at_high_pressure": {"log10_per_s": -17.2, "Arrhenius_energy_kJ_per_mol": 420, "log10_of_the_prefactor_per_s": 21.1}, "log10_of_the_share_of_10_Pa_of_this_reactant_that_this_step_alone_would_split_at_equilibrium": -11.5}}}, {"reaction": "Rh(CH2CHCHCH2)Cp → Rh(CH2CHCHCH)Cp + H", "how": "a covalent bond breaks", "products_less_the_molecule": {"enthalpy_at_298_K_kJ_per_mol": {"ωB97M-V": 400.8, "PBE0-D3(BJ)": 397.0, "r²SCAN-D4": 392.3, "ωB97M(2)": 413.6, "CCSD(T)": 409.2}, "agreement": "They agree on its sign, and span 21 kJ/mol, or 5% of ωB97M-V's.", "the_same_in_plane_waves": {"rev-vdW-DF2": 395.0, "r²SCAN+rVV10": 393.4, "optB88-vdW": 387.6, "RPBE": 369.3}, "spin–orbit_shift_within_those_kJ_per_mol (self-consistent two-component PBE0's)": -0.2, "PBE0-D3(BJ)_entropy_at_298_K_and_1_bar_J_per_mol_K": 136}, "ceiling_on_the_forward_rate_at_300_°C": {"log10_per_s_in_100_Pa_of_N2": {"ωB97M-V": -18.8, "PBE0-D3(BJ)": -18.4, "r²SCAN-D4": -18.0, "ωB97M(2)": -20.0, "CCSD(T)": -19.5}, "in_ωB97M-V": {"at_high_pressure": {"log10_per_s": -18.8, "Arrhenius_energy_kJ_per_mol": 402, "log10_of_the_prefactor_per_s": 17.9}, "log10_of_the_share_of_10_Pa_of_this_reactant_that_this_step_alone_would_split_at_equilibrium": -12.7}}}], "these_channels_together": {"conditions": "10 Pa of the vapour in 100 Pa of N2. In ωB97M-V at 300 °C the fastest is Rh(CH2CHCHCH2)Cp → RhCp + CH2CHCHCH2, which has only a ceiling. It's for single molecules, with no oligomer counted.", "fastest_of_them_at_300_°C": "the same in every method", "log10_of_the_ceiling_on_the_forward_rate_per_s": {"100 °C": {"ωB97M-V": -22.3, "PBE0-D3(BJ)": -25.1, "r²SCAN-D4": -28.1, "ωB97M(2)": -30.9, "CCSD(T)": -28.8}, "200 °C": {"ωB97M-V": -13.3, "PBE0-D3(BJ)": -15.5, "r²SCAN-D4": -17.8, "ωB97M(2)": -20.0, "CCSD(T)": -18.4}, "300 °C": {"ωB97M-V": -7.4, "PBE0-D3(BJ)": -9.2, "r²SCAN-D4": -11.2, "ωB97M(2)": -13.0, "CCSD(T)": -11.7}, "400 °C": {"ωB97M-V": -3.3, "PBE0-D3(BJ)": -4.9, "r²SCAN-D4": -6.5, "ωB97M(2)": -8.1, "CCSD(T)": -6.9}}, "spread_across_methods_in_powers_of_ten": {"100 °C": 8.6, "200 °C": 6.8, "300 °C": 5.6, "400 °C": 4.7}, "°C_at_which_the_ceiling_on_the_forward_rate_reaches_0.01_per_s": {"ωB97M-V": 440, "PBE0-D3(BJ)": 490, "r²SCAN-D4": 540, "ωB97M(2)": 585, "CCSD(T)": 550}, "°C_at_which_Rh(CH2CHCHCH2)Cp → RhCp + CH2CHCHCH2_alone_would_split_1%_of_10_Pa_of_its_reactant_at_equilibrium": {"ωB97M-V": 580, "PBE0-D3(BJ)": 640, "r²SCAN-D4": 700, "ωB97M(2)": 755, "CCSD(T)": 715}}, "species": [{"species": "Rh(CH2CHCHCH2)Cp", "spin_in_ωB97M-V": "singlet", "spins_relaxed_in_DFT": ["singlet"], "in_PBE0-D3(BJ)": {"ligands": [{"ligand": "CH2CHCHCH2", "count": 1, "distances_Å": {"Rh–C": [2.091, 2.091, 2.121, 2.121]}, "summed_bond_order": 1.89, "intrinsic_charge_e": -0.34}, {"ligand": "Cp", "count": 1, "distances_Å": {"Rh–C": [2.191, 2.193, 2.196, 2.263, 2.263]}, "summed_bond_order": 1.19, "intrinsic_charge_e": -0.37}], "centre's_charge_e": {"intrinsic": 0.71, "Bader": 0.49}, "dipole_moment_D": 0.81, "highest_filled_level_eV": -5.64, "orbital_gap_eV": 5.32, "zero_point_energy_kJ_per_mol": 454.5, "entropy_at_298_K_J_per_mol_K": 388, "atoms_Å": "Rh 0.000 0.000 0.000; C -1.363 0.768 -1.432; H -2.398 0.450 -1.371; H -0.937 0.694 -2.427; C -0.941 1.789 -0.537; H -1.619 2.287 0.146; C 0.463 1.993 -0.429; H 0.861 2.645 0.339; C 1.287 1.154 -1.229; H 1.056 0.987 -2.275; H 2.347 1.136 -1.002; C -0.952 -1.828 0.744; H -1.924 -2.148 0.403; C 0.292 -2.172 0.143; H 0.436 -2.807 -0.716; C 1.307 -1.518 0.894; H 2.365 -1.559 0.689; C 0.699 -0.833 1.985; H 1.216 -0.260 2.738; C -0.698 -1.026 1.892; H -1.443 -0.630 2.564"}}, {"species": "RhCp", "spin_in_ωB97M-V": "triplet", "spins_relaxed_in_DFT": ["singlet", "triplet", "quintet"], "other_low_spins'_electronic_energies_over_it_kJ_per_mol": {"broken-symmetry singlet": {"ωB97M-V": 24.6, "PBE0-D3(BJ)": 25.8, "r²SCAN-D4": 23.4, "ωB97M(2)": 23.0}}, "in_PBE0-D3(BJ)": {"ligands": [{"ligand": "Cp", "count": 1, "distances_Å": {"Rh–C": [2.23, 2.23, 2.231, 2.232, 2.232]}, "summed_bond_order": 1.6, "intrinsic_charge_e": -0.48}], "centre's_charge_e": {"intrinsic": 0.48, "Bader": 0.31}, "atoms_Å": "Rh 0.000 0.000 0.000; C 1.788 0.276 -1.304; H 2.760 -0.147 -1.107; C 0.752 -0.328 -2.074; H 0.802 -1.290 -2.560; C -0.344 0.581 -2.127; H -1.268 0.428 -2.662; C 0.014 1.746 -1.390; H -0.592 2.631 -1.269; C 1.331 1.558 -0.881; H 1.897 2.273 -0.305"}}, {"species": "CH2CHCHCH2", "spin_in_ωB97M-V": "singlet", "in_PBE0-D3(BJ)": {"bond_lengths_Å": {"C–H": [1.08, 1.09], "C–C": [1.33, 1.45]}, "atoms_Å": "C 0.000 0.000 0.000; H -0.513 0.907 0.292; H 0.937 0.111 -0.536; C -0.493 -1.204 0.284; H -1.434 -1.285 0.823; C 0.150 -2.450 -0.082; H 1.091 -2.369 -0.620; C -0.343 -3.654 0.203; H -1.278 -3.766 0.740; H 0.170 -4.561 -0.090"}}, {"species": "Rh(CH2CHCHCH2)", "spin_in_ωB97M-V": "doublet", "spins_relaxed_in_DFT": ["doublet"], "in_PBE0-D3(BJ)": {"ligands": [{"ligand": "CH2CHCHCH2", "count": 1, "distances_Å": {"Rh–C": [2.08, 2.08, 2.199, 2.2]}, "summed_bond_order": 1.92, "intrinsic_charge_e": -0.33}], "centre's_charge_e": {"intrinsic": 0.33, "Bader": 0.23}, "atoms_Å": "Rh 0.000 0.000 0.000; C -1.481 0.867 -1.375; H -2.543 0.659 -1.326; H -1.020 0.680 -2.338; C -0.951 1.790 -0.467; H -1.598 2.255 0.271; C 0.472 2.000 -0.319; H 0.798 2.607 0.520; C 1.415 1.296 -1.075; H 1.230 1.013 -2.106; H 2.460 1.397 -0.807"}}, {"species": "Cp", "spin_in_ωB97M-V": "doublet", "in_PBE0-D3(BJ)": {"bond_lengths_Å": {"C–H": [1.08], "C–C": [1.36, 1.37, 1.42, 1.44, 1.47]}, "atoms_Å": "C 0.000 0.000 0.000; H 0.212 0.166 -1.048; C 0.111 0.969 1.029; H 0.420 1.994 0.902; C -0.247 0.355 2.200; H -0.275 0.806 3.182; C -0.596 -1.044 1.906; H -0.916 -1.769 2.640; C -0.442 -1.245 0.572; H -0.614 -2.160 0.027"}}, {"species": "Rh(CH2CHCHCH)Cp", "spin_in_ωB97M-V": "doublet", "spins_relaxed_in_DFT": ["doublet"], "in_PBE0-D3(BJ)": {"ligands": [{"ligand": "Cp", "count": 1, "distances_Å": {"Rh–C": [2.183, 2.246, 2.255, 2.294, 2.304]}, "summed_bond_order": 1.2, "intrinsic_charge_e": -0.36}, {"ligand": "CH2CHCHCH", "count": 1, "distances_Å": {"Rh–C": [1.961, 2.145, 2.183]}, "summed_bond_order": 1.67, "intrinsic_charge_e": -0.34}], "centre's_charge_e": {"intrinsic": 0.71, "Bader": 0.52}, "atoms_Å": "Rh 0.000 0.000 0.000; C 0.088 1.267 -1.853; H 0.980 1.350 -2.451; C -0.237 2.052 -0.708; H 0.354 2.861 -0.309; C -1.523 1.646 -0.243; H -2.057 2.065 0.595; C -1.960 0.578 -1.063; H -2.886 0.034 -0.956; C -0.971 0.347 -2.049; H -1.010 -0.412 -2.815; C 1.362 0.012 1.411; H 2.032 0.756 1.829; C 0.899 -1.081 2.060; H 1.000 -1.328 3.117; C 0.048 -1.854 1.152; H -0.880 -2.295 1.504; C 0.489 -2.082 -0.154; H 1.549 -2.081 -0.375; H -0.139 -2.651 -0.829"}}, {"species": "H", "spin_in_ωB97M-V": "doublet"}], "relaxed_again_in_plane_waves": {"method": "From the same search, relaxed in rev-vdW-DF2 with the spin held, and with vibrations by finite differences. Its entropy is harmonic, at 1 bar, with softer modes raised to 50 cm⁻¹.", "species": [{"species": "Rh(CH2CHCHCH2)Cp", "in_rev-vdW-DF2": {"spin": "singlet", "entropy_at_298_K_J_per_mol_K": 397, "wavenumbers_cm⁻¹_(imaginary_as_negative)": "28 140 143 288 337 343 354 395 406 472 484 575 579 657 754 759 763 773 808 813 815 868 873 875 885 914 926 938 984 995 1024 1037 1038 1040 1102 1154 1181 1241 1336 1340 1356 1398 1413 1413 1455 1465 3020 3022 3064 3076 3097 3098 3133 3135 3145 3153 3162"}}]}, "notes_on_the_results": {"doubts": ["The fastest channel, Rh(CH2CHCHCH2)Cp → RhCp + CH2CHCHCH2, needs a change of spin, so its real rate may be lower by many powers of ten.", "ωB97M-V's energy of Rh(CH2CHCHCH2)Cp → RhCp + CH2CHCHCH2 is 47 kJ/mol below CCSD(T)'s 361 (both electronic), so the main value is unsure.", "ωB97M-V's energy of Rh(CH2CHCHCH2)Cp → Rh(CH2CHCHCH2) + Cp is 39 kJ/mol below CCSD(T)'s 479 (both electronic), so the main value is unsure.", "The energy of Rh(CH2CHCHCH2)Cp → Rh(CH2CHCHCH2) + Cp by ωB97M(2) lies 45 kJ/mol outside the other functionals' 439 to 450 (all electronic). Either side may be wrong."]}, "run_times": ["search over shapes, conformers and spins, with the learned potential OrbMol-v2, 6 runs (10 to 21 atoms): 17 to 117 s each on 4 vCPUs (AMD EPYC, Intel Xeon).", "rev-vdW-DF2 relaxations and vibrations in plane waves, in the DFT code (21 atoms): 1,225 s on 8 vCPUs (AMD EPYC).", "single points in four functionals in plane waves, in the DFT code, 8 runs (1 to 21 atoms): 71 to 183 s each on 8 vCPUs (AMD EPYC).", "PBE0-D3(BJ) relaxations and vibrations, in the DFT code, 2 runs (20 to 21 atoms): 170 to 433 s each on 8 vCPUs (AMD EPYC).", "single points in four functionals, with PBE0's charges and bond orders, in the DFT code, 2 runs (20 to 21 atoms): 182 to 228 s each on 8 vCPUs (AMD EPYC).", "survey of the ways to fall apart, with the learned potential OrbMol-v2 (21 atoms): 49 s on 4 vCPUs (AMD EPYC).", "PBE0 single points without and with spin–orbit coupling, in the DFT code, 2 runs (20 to 21 atoms): 21 to 83 s each on 8 vCPUs (AMD EPYC).", "CCSD(T) in a triple-zeta basis, and MP2 in a quadruple-zeta one, in the DFT code (21 atoms): 746 s on 32 vCPUs (AMD EPYC).", "PBE0-D3(BJ) relaxations and vibrations, in the DFT code, 5 runs (1 to 11 atoms): 3 to 773 s each on 4 vCPUs (AMD EPYC).", "single points in four functionals, with PBE0's charges and bond orders, in the DFT code, 6 runs (1 to 11 atoms): 4 to 788 s each on 4 vCPUs (AMD EPYC).", "PBE0 single points without and with spin–orbit coupling, in the DFT code, 5 runs (1 to 11 atoms): 4 to 149 s each on 4 vCPUs (AMD EPYC).", "CCSD(T) in a triple-zeta basis, and MP2 in a quadruple-zeta one, in the DFT code, 2 runs (11 atoms): 293 to 544 s each on 16 vCPUs (AMD EPYC).", "CCSD(T) in a triple-zeta basis, and MP2 in a quadruple-zeta one, in the DFT code, 2 runs (10 atoms): 15 to 84 s each on 8 vCPUs (AMD EPYC).", "CCSD(T) in a triple-zeta basis, and MP2 in a quadruple-zeta one, in the DFT code (20 atoms): 87 s on one H200.", "CCSD(T) in a triple-zeta basis, and MP2 in a quadruple-zeta one, in the DFT code (1 atoms): 2 s on 4 vCPUs (AMD EPYC)."]}